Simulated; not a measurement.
{"formula": "Ca5AuIn4", "space_group": "P4/mmm", "property": "Mössbauer parameters", "of": {"nucleus": "197Au"}, "method": {"name": "r²SCAN", "program": "dft", "known_error": "Those of linear gold(I) were 11 to 38% too small, and those of square-planar gold(III) up to 1.9 mm/s off, most of all where the measured one is near zero."}, "notes": ["Spin–orbit coupling is left out, which can move the gradients at and beside Au and In. In our tests it moved some heavy elements' by next to nothing, and Bi's in Bi₂Se₃ by over half.", "The line was fitted to shifts from −1.47 to +2.45 mm/s, so one outside that range may be further off."], "structure": {"cell": {"a": 3.771, "c": 19.156}, "sites": [["Ca", "1a", 0, 0, 0], ["Ca", "2g", 0, 0, 0.2049], ["Ca", "2g", 0, 0, 0.4107], ["Au", "1d", 0.5, 0.5, 0.5], ["In", "2h", 0.5, 0.5, 0.1032], ["In", "2h", 0.5, 0.5, 0.306]], "relaxed_in": "r²SCAN", "starting_structure": "a calculated one from the Alexandria database"}, "values": {"sites": {"Au": {"isomer_shift_mm_per_s": null, "quadrupole_splitting_mm_per_s": -0.39, "Vzz_1e21_V_per_m2": -3.71, "asymmetry": 0, "Vzz_axis": "along c"}}}, "ground_state": {"method": "r²SCAN", "program": "dft", "energy_above_hull_meV_per_atom": 23, "magnetic_order": "none"}, "notes_on_the_results": {"notes": ["The parameters are for atoms at rest. Velocities are for the γ ray of 77.3 keV. The splitting has the sign of eQVzz, for the ground level's tabulated quadrupole moment Q of +547 mb (Stone, IAEA, INDC(NDS)-0833, 2021).", "At Au the isomer shift comes out as +6.03 mm/s.", "At Au, a coarser mesh of k-points changes the quadrupole splitting by 0.07 mm/s.", "By Löwdin's projections in the DFT code, Au's d orbitals hold 9.70 electrons, and dxy + dx²−y² − (dxz + dyz)/2 − dz² is 0.00, with z along the axis of Vzz. These counts move charge from anions to cations, so they compare only between sites with like neighbours, and to about 0.03 electron. A positive imbalance makes Vzz more positive, but uneven p orbitals, which aren't counted, often outweigh it.", "The isomer shift is against a source in Pt, from the density at the nucleus by a straight line that is fitted to the measured shifts of 12 sites. It misses those by nearly a fifth of their range, so the shift isn't given as a value."]}, "run_times": {"this_property": ["r²SCAN single point with electric field gradients (10 atoms, 1,452 k-points): 48 s on 4 vCPUs (Intel Xeon).", "r²SCAN single point with electric field gradients on a coarser k-mesh as a check (10 atoms, 676 k-points): 56 s on 4 vCPUs (Intel Xeon).", "r²SCAN single point (10 atoms, 507 k-points): 29 s on 4 vCPUs (AMD EPYC).", "Together these used 8.9 vCPU-minutes."]}}